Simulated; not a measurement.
{"material": "amorphous Si₅₂Ti₂₅B₁₄Ge₉ oxide", "family": "silicate glasses and oxynitrides", "design": {"base": "Si", "second": "Ge", "second_percent": 9, "third": "B", "third_percent": 14, "fourth": "Ti", "fourth_percent": 25, "nitrogen": 0}, "nominal_atomic_percent": {"B": 4.78, "Ge": 3.07, "O": 65.87, "Si": 17.75, "Ti": 8.53}, "method": "One cell of this glass, which learned potentials quenched from the melt and DFT then relaxed. One cell's values scatter about the glass's. Springs kept the hot anions from pairing. So fast a quench leaves more disorder than a real glass has, and the composition may really crystallise or unmix. VASP then calculated the cells in r²SCAN+rVV10 at one k-point, without spin. A cell counts as relaxed if no force is over 0.15 eV/Å. A learned potential proposes how the ions follow a strain or a field, and directions in which it slides are pinned. That can leave one cell's modulus a fifth too high. The moduli are Voigt's averages, an upper bound. Neighbours are counted within 1.32 times the cation's usual distance to its three nearest anions, and their means are over the cations. The mean bond length averages each kind of bond's median. The formation energy is from the elements' crystals and molecules, whose runs had their own cutoff and k-meshes, with no correction. The electrons' responses are plain r²SCAN's. The spectrum is of independent electrons on a finer mesh, with the empty bands raised by HSE06's shift. Tauc's line is fitted where α is 30,000 to 200,000 per cm, and no gap is given where it ends well below the cells' lowest transitions. The index is at 633 nm, from ε∞ in a finite field, with that spectrum's dispersion.", "check_against_measurements": {"summary": "Against measurements on dense films and bulk glasses of oxides and oxynitrides, this method's mean error, and its root-mean-square error in a change, were: density 1% low and 5% (45 cases); Young's modulus 18% low and 21% (29 cases); index 1% high and 3% (34 cases); dielectric constant κ 3% low and 37% (76 cases); Tauc gap 13% low and 23% (31 cases, and 1 with no value). Over amorphous materials of all sorts, they were 1% high and 2% for 50 bond lengths, and 1% high and 13% for 53 coordination numbers. No formation energy or thermal conductivity was compared.", "properties": {"density": {"bar": "met", "least_change_taken_as_resolved": "12%"}, "Young's modulus": {"bar": "missed, with an error in a change of 21% (23% among films), against a bar of 11% and 64% for predicting no change", "least_change_taken_as_resolved": "26%"}, "refractive index": {"bar": "missed, with an error in a change of 4.1% among films, against a bar of 3.5% and 19% for predicting no change", "least_change_taken_as_resolved": "7%"}, "dielectric constant κ": {"bar": "missed, with an error in a change of 37% (45% among films), against a bar of 15% and 90% for predicting no change", "least_change_taken_as_resolved": "57%"}, "Tauc gap": {"bar": "missed, with an error in a change of 23%, against a bar of 9% and 39% for predicting no change", "least_change_taken_as_resolved": "26%"}, "mean bond length": {"bar": "missed, with an error in a change of 2.7% among films, against a bar of 2% and 22% for predicting no change", "least_change_taken_as_resolved": "4%"}, "mean coordination number": {"bar": "missed, with an error in a change of 13% (15% among films), against a bar of 10% and 69% for predicting no change", "least_change_taken_as_resolved": "17%"}}}, "atoms_in_the_cell": {"B": 4, "Ge": 3, "O": 66, "Si": 18, "Ti": 9}, "density_g_per_cm3": 2.605, "youngs_modulus_gpa": 64.124, "mean_coordination": 4.088, "mean_bond_length_angstrom": 1.673, "formation_energy_ev_per_atom": -2.88, "bulk_modulus_gpa": 41.998, "shear_modulus_gpa": 25.742, "failures": [], "structure_from_the_learned_potential": {"cubic_cell_side_angstrom": 11.299, "positions_angstrom": {"B": [[2.093, 10.885, 1.79], [1.368, 4.139, 5.177], [1.867, 5.311, 1.347], [1.949, 2.161, 9.543]], "Ge": [[8.629, 5.887, 7.442], [10.668, 1.212, 8.783], [10.16, 8.89, 4.23]], "O": [[3.552, 8.069, 6.158], [10.972, 1.33, 2.216], [8.463, 8.508, 4.199], [9.728, 3.247, 3.367], [9.378, 1.873, 9.824], [6.891, 4.909, 1.375], [7.808, 10.243, 1.445], [11.066, 11.277, 10.0], [9.099, 8.569, 11.072], [5.327, 2.091, 9.605], [4.868, 11.101, 3.837], [11.042, 0.139, 7.449], [5.558, 4.429, 6.159], [1.886, 9.668, 9.713], [7.827, 7.61, 1.88], [9.712, 5.912, 3.288], [10.325, 9.658, 5.788], [4.828, 4.506, 8.733], [9.06, 7.046, 8.633], [0.168, 7.719, 4.108], [1.09, 5.27, 8.681], [1.89, 5.364, 11.29], [7.365, 4.841, 8.043], [6.065, 2.122, 4.195], [9.975, 2.521, 7.448], [4.772, 6.688, 1.133], [6.464, 8.461, 11.187], [7.92, 6.554, 5.977], [2.856, 3.141, 9.524], [8.407, 1.5, 1.798], [0.707, 2.444, 8.948], [2.49, 3.651, 4.563], [5.34, 9.084, 2.089], [10.034, 4.449, 9.475], [9.971, 3.294, 0.685], [3.423, 10.695, 1.672], [7.445, 1.78, 7.818], [8.902, 0.691, 5.955], [9.992, 5.077, 6.636], [2.696, 7.159, 9.478], [1.006, 3.741, 6.4], [0.533, 5.058, 4.508], [1.248, 10.751, 0.747], [4.64, 3.958, 0.02], [7.593, 4.923, 3.814], [8.117, 3.283, 5.645], [2.605, 6.557, 4.212], [11.222, 0.65, 4.802], [2.204, 0.954, 10.097], [7.682, 3.44, 10.499], [3.337, 8.952, 3.714], [0.209, 7.143, 10.319], [3.784, 2.077, 2.889], [5.534, 6.684, 7.629], [3.816, 8.737, 11.234], [2.699, 4.373, 1.964], [7.238, 0.544, 10.824], [10.452, 10.125, 3.025], [4.858, 4.371, 3.294], [4.278, 9.145, 8.703], [9.214, 5.888, 0.378], [1.099, 6.155, 2.101], [5.328, 7.27, 4.408], [6.386, 8.98, 6.297], [1.616, 11.149, 3.033], [5.939, 0.924, 1.782]], "Si": [[5.807, 5.095, 7.629], [4.423, 3.396, 9.824], [10.363, 11.266, 6.004], [7.356, 0.468, 1.127], [4.242, 9.97, 2.866], [1.049, 6.426, 3.715], [1.263, 10.955, 10.447], [9.751, 2.355, 1.997], [3.391, 3.61, 3.235], [1.476, 6.207, 9.946], [8.557, 2.098, 6.7], [5.174, 1.251, 3.169], [0.052, 0.165, 3.264], [9.314, 3.408, 10.482], [3.742, 7.659, 4.598], [5.101, 8.222, 0.734], [7.824, 8.793, 0.738], [3.155, 8.687, 9.771]], "Ti": [[4.949, 8.321, 7.258], [6.44, 3.811, 4.712], [5.162, 4.958, 1.411], [8.35, 5.909, 1.96], [7.024, 7.831, 5.072], [9.726, 7.024, 10.343], [7.131, 1.912, 9.635], [11.238, 4.124, 7.875], [9.394, 4.636, 4.481]]}}, "structure_relaxed_by_dft": {"cubic_cell_side_angstrom": 11.283, "positions_angstrom": {"B": [[2.104, 10.872, 1.792], [1.352, 4.118, 5.164], [1.891, 5.301, 1.333], [1.936, 2.168, 9.537]], "Ge": [[8.619, 5.9, 7.429], [10.641, 1.204, 8.781], [10.146, 8.888, 4.197]], "O": [[3.553, 8.057, 6.157], [10.982, 1.368, 2.204], [8.448, 8.515, 4.151], [9.679, 3.255, 3.351], [9.348, 1.863, 9.819], [6.928, 4.796, 1.421], [7.782, 10.217, 1.478], [11.051, 11.254, 9.993], [9.103, 8.584, 11.079], [5.288, 2.064, 9.593], [4.881, 11.074, 3.84], [11.004, 0.143, 7.436], [5.533, 4.431, 6.176], [1.9, 9.654, 9.7], [7.795, 7.579, 1.883], [9.703, 5.905, 3.254], [10.301, 9.651, 5.759], [4.839, 4.516, 8.771], [9.053, 7.064, 8.619], [0.165, 7.703, 4.094], [1.077, 5.253, 8.666], [1.924, 5.349, 11.259], [7.363, 4.845, 8.037], [6.072, 2.125, 4.204], [9.949, 2.523, 7.436], [4.825, 6.641, 1.143], [6.461, 8.444, 11.165], [7.903, 6.594, 5.979], [2.839, 3.156, 9.537], [8.409, 1.488, 1.781], [0.694, 2.445, 8.937], [2.484, 3.633, 4.561], [5.339, 9.046, 2.096], [9.987, 4.441, 9.433], [9.933, 3.315, 0.669], [3.438, 10.679, 1.672], [7.409, 1.799, 7.798], [8.871, 0.703, 5.93], [9.978, 5.084, 6.621], [2.702, 7.147, 9.436], [0.975, 3.718, 6.382], [0.521, 5.037, 4.484], [1.255, 10.729, 0.751], [4.647, 3.913, 0.06], [7.58, 4.967, 3.857], [8.099, 3.303, 5.644], [2.598, 6.53, 4.21], [11.19, 0.666, 4.786], [2.193, 0.959, 10.088], [7.629, 3.423, 10.465], [3.332, 8.926, 3.706], [0.223, 7.125, 10.333], [3.796, 2.072, 2.888], [5.537, 6.696, 7.628], [3.807, 8.68, 11.229], [2.719, 4.366, 1.965], [7.223, 0.51, 10.807], [10.456, 10.125, 2.991], [4.862, 4.366, 3.325], [4.304, 9.155, 8.706], [9.157, 5.893, 0.331], [1.11, 6.139, 2.085], [5.312, 7.223, 4.389], [6.361, 8.992, 6.237], [1.63, 11.159, 3.036], [5.94, 0.932, 1.786]], "Si": [[5.8, 5.1, 7.644], [4.411, 3.386, 9.834], [10.332, 11.256, 5.985], [7.349, 0.457, 1.128], [4.247, 9.945, 2.868], [1.043, 6.41, 3.698], [1.267, 10.935, 10.437], [9.736, 2.364, 1.978], [3.393, 3.601, 3.242], [1.484, 6.195, 9.926], [8.53, 2.107, 6.689], [5.184, 1.246, 3.178], [0.061, 0.188, 3.249], [9.265, 3.41, 10.448], [3.735, 7.632, 4.596], [5.105, 8.185, 0.738], [7.815, 8.776, 0.752], [3.167, 8.67, 9.753]], "Ti": [[4.956, 8.335, 7.242], [6.421, 3.828, 4.722], [5.198, 4.913, 1.437], [8.343, 5.886, 1.943], [7.006, 7.836, 5.029], [9.718, 7.05, 10.327], [7.091, 1.882, 9.619], [11.209, 4.111, 7.857], [9.38, 4.641, 4.471]]}}, "run_times": ["melt and quench on the learned potential PET-MAD-S 1.6 (with VASP's single points, to correct its pressure), 6 runs (99 to 102 atoms): 3,708 to 4,432 s each on 4 vCPUs (Intel Xeon).", "r²SCAN+rVV10 relaxation in VASP, 6 runs (99 to 102 atoms): 488 to 2,648 s each on 16 vCPUs (AMD EPYC, Intel Xeon).", "r²SCAN response to a field in VASP, 4 runs (99 to 102 atoms): 1,900 to 2,321 s each on 16 vCPUs (AMD EPYC).", "r²SCAN response to a field in VASP (again, by damped steps, as the Born charges had missed their sum rule), 2 runs (100 to 102 atoms): 1,463 to 2,174 s each on 16 vCPUs (AMD EPYC, Intel Xeon).", "r²SCAN+rVV10 force constants in VASP, 4 runs (99 to 102 atoms): 992 to 2,280 s each on 16 vCPUs (AMD EPYC, Intel Xeon).", "r²SCAN+rVV10 elastic constants in VASP, 6 runs (99 to 102 atoms): 1,369 to 2,882 s each on 16 vCPUs (AMD EPYC, Intel Xeon).", "HSE06 levels in VASP, 4 runs (99 to 102 atoms): 214 to 334 s each on 16 vCPUs (AMD EPYC, Intel Xeon).", "r²SCAN optical spectrum in VASP, 4 runs (99 to 102 atoms): 715 to 989 s each on 16 vCPUs (AMD EPYC)."]}